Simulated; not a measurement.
{"formula": "Y4Ti3SnO14", "space_group": "R-3m", "property": "Bader charges", "method": {"name": "r²SCAN, with Bader's analysis of the density", "program": "our DFT code", "known_error": "In our tests on over 100 crystals, our DFT code's and VASP's mean charges of an element differed by 0.01 e in the median, and by about 0.3 e at most, in perchlorates, where our DFT code's match a calculation with all the electrons."}, "notes": ["Sites are numbered by element in the order of the structure's list, and are given only where an element's atoms differ by 0.05 e or more.", "A Bader charge is not an oxidation state: in a salt it's usually smaller, and in an alloy it also counts how the atoms share the space.", "Our own script averages the atoms' charges, and gives any maximum of the density on a bond between two like atoms of a non-metal or metalloid to those atoms.", "The values leave out spin–orbit coupling.", "The remaining notes are on the crystal's structure and ground state.", "In a wide-gap oxide of Ti, V, Nb, Ta, Mo or W, the gap in r²SCAN is typically 0 to 15% below the measured edge of absorption, by our tests."], "values": {"mean_charges_e": {"Y": 2.27, "Ti": 2.39, "Sn": 2.59, "O": -1.35}, "charges_of_unlike_sites_e": {"O1": -1.45, "O2": -1.3, "O3": -1.35}, "mean_basin_volumes_Å3": {"Y": 12.3, "Ti": 6.8, "Sn": 9.8, "O": 13.1}}, "structure": {"cell": {"a": 7.197, "c": 17.6}, "sites": [["Y", "3a", 0, 0, 0], ["Y", "9d", 0.5, 0, 0.5], ["Ti", "9e", 0.5, 0, 0], ["Sn", "3b", 0, 0, 0.5], ["O", "6c", 0, 0, 0.1241], ["O", "18h", 0.1353, 0.8647, 0.69], ["O", "18h", 0.1437, 0.8563, 0.4439]], "relaxed_in": "r²SCAN", "starting_structure": "a calculated one from the Materials Project"}, "ground_state": {"method": "r²SCAN", "program": "our DFT code", "energy_above_hull_meV_per_atom": 10, "magnetic_order": "none"}, "run_times": {"this_property": ["Our DFT code, r²SCAN single point with Bader charges (22 atoms, 196 k-points): 23 s on 4 vCPUs (AMD EPYC)."]}}